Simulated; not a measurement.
{"formula": "In3AsSe6", "space_group": "P-1", "property": "point defect", "of": {"defect": "Mg on In's site", "site": ["In", "2i", 0.347, 0.6409, 0.6429]}, "method": {"name": "HSE06 supercell at one k-point, with the atoms held where r²SCAN+rVV10 left them after a search in PBEsol, and corrected for its size", "program": "VASP 6.6.1, with our DFT code for the band gap and the permittivities, and pydefect 0.10.1 for the correction", "known_error": "Only two deep acceptors' levels were checked, which were 0.06 and 0.13 eV deeper than measured."}, "notes": ["This Mg has no valence electron left to give once the defect's charge is −1, so at +1 the further holes are on the host's atoms. Only the nearest neighbours are listed, so longer bonds may be left out."], "caution": "Some of these results are doubtful; see the notes after them.", "values": {"host_band_gap_eV": 1.41, "stable_charges": [1, -1], "further_charges_may_be_stable": true, "transition_levels": [{"charges": "+1/-1", "above_valence_band_eV": 0.16, "below_conduction_band_eV": 1.25}]}, "structure": {"cell": {"a": 4.043, "b": 11.41, "c": 12.851, "alpha": 108.5, "beta": 92.4, "gamma": 102.27}, "sites": [["In", "2i", 0.0411, 0.1721, 0.1185], ["In", "2i", 0.2369, 0.6769, 0.2775], ["In", "2i", 0.347, 0.6409, 0.6429], ["As", "2i", 0.1261, 0.0899, 0.7663], ["Se", "2i", 0.0459, 0.192, 0.3383], ["Se", "2i", 0.2651, 0.5461, 0.4054], ["Se", "2i", 0.2572, 0.9506, 0.0939], ["Se", "2i", 0.2898, 0.3358, 0.8579], ["Se", "2i", 0.2704, 0.9144, 0.3806], ["Se", "2i", 0.3694, 0.6657, 0.8599]], "relaxed_in": "r²SCAN+rVV10", "starting_structure": "a calculated one from the Alexandria database"}, "ground_state": {"method": "r²SCAN+rVV10", "program": "our DFT code", "energy_above_hull_meV_per_atom": 35, "magnetic_order": "none"}, "notes_on_the_results": {"notes": ["Charges from +1 to −1 were calculated, in a supercell of 60 atoms whose images lie 12.1 Å apart. There, at one mean-value k-point, away from Γ, VASP relaxed twelve defect structures with PBEsol, and then, with r²SCAN+rVV10, the best at each charge that the defect held. A relaxation stops, often at its first step in the second functional, once it is predicted to gain under 4 meV more in the first or 8 meV in the second, and that gain is counted. One that runs out of steps may have up to 50 meV left. The size correction (after Kumagai and Oba) uses a static permittivity of 13.2 to 18.9 by axis. Of three sites it is on the one that is lowest at a charge of −1, by 0.06 and 0.20 eV in PBEsol. Its other charges were started only there, and on another site its levels may differ.", "VASP then ran HSE06 on three of the defect's structures and on the perfect cell, with the atoms held. Those are the states that were stable in r²SCAN or might become so, and the hybrid hasn't tested any other charge. The valence-band top is the perfect cell's highest level, moved by r²SCAN's step from its k-point to the true top, and the gap of 1.4 eV is HSE06's by our DFT code.", "As the Fermi level rises through the gap, the defect's charge goes from +1 to −1. (+1/−1) lies 0.16 eV above the valence-band top and 1.25 eV below the conduction-band bottom. It takes more than one electron at once (negative U), and there the charge 0 lies 0.13 eV higher by a hydrogen-like estimate.", "Counting from the valence-band top, the study from r²SCAN+rVV10's energies, in the same gap, has (0/−1) shallow, about 0.033 eV from the valence-band top by a hydrogen-like model.", "At a charge of −1, it has 6 Se at 2.69 to 2.85 Å, where In had 6 Se at 2.69 to 2.87 Å. At a charge of +1, it has 6 Se at 2.63 to 2.77 Å, where In had 6 Se at 2.69 to 2.87 Å, and lies 0.4 Å off the site, and one In atom has moved 1.1 Å away from the defect's site, and two Se have formed a bond of 2.44 Å.", "In HSE06 some of the charge is in a band at a charge of 0, so that state is left out.", "A charge of 0 came out stable in r²SCAN, and here its energy is only an estimate, so the level that skips it may be false.", "The remaining notes are on the crystal's structure and ground state.", "The crystal's relaxation moved far from the starting structure.", "The crystal's strongest bonds, judged by their lengths, formed layers before its relaxation, and now form a three-dimensional network.", "At its size, the gap in r²SCAN+rVV10 is typically 20 to 40% too narrow, by our tests, and can be under half the real one."]}, "run_times": {"this_property": ["Our DFT code, r²SCAN single point, 2 runs (20 atoms): 23 s (20 k-points) and 40 s (90 k-points) on 4 vCPUs.", "Our DFT code, r²SCAN single point with band energies, 3 runs (20 atoms, 20 k-points): from 16 s (bands at 30 k-points) to 25 s (bands at 75 k-points) on 16 vCPUs, summing to 66 s.", "Our DFT code, r²SCAN single point with band energies, 2 runs (20 atoms): 33 s (48 k-points, bands at 4 k-points) and 1.9 min (20 k-points, bands at 61 k-points) on 4 vCPUs.", "Our DFT code, HSE06 single point with band energies (20 atoms, 24 k-points, bands at 6 k-points): 3.7 min on 32 vCPUs (AMD EPYC).", "Our DFT code, r²SCAN DFPT Γ-point phonons, permittivity and Born charges with their ground state (20 atoms, 32 k-points, further k-points of its own for the field's response): 5.3 min on 16 vCPUs (Intel Xeon).", "pydefect, finite-size charge corrections, 13 runs: 2 to 3 s each on 4 vCPUs (AMD EPYC), summing to 27 s.", "Its runs, timed or not, include those on the perfect crystal, and the semilocal search for the defect's structures."]}}